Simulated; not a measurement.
{"formula": "CaNiP4O12", "space_group": "C2/c", "property": "altermagnetism and spin splitting", "method": {"name": "r²SCAN+U (U = 2.4 eV on Ni)", "program": "dft", "known_error": "Its classing of a given order agreed with a second analysis for all 137 antiferromagnets in our tests, and r²SCAN overstated the largest splitting by 40% in the one metal that we set against photoemission (Yang et al., arXiv:2405.12575)."}, "notes": ["These values belong to the calculated collinear order, which may well not be the real one, and another order would have others.", "A mean splitting is over a k-mesh with points where symmetry allows no splitting, which in our tests made it typically 5% too low, and can hide most of a small one.", "The remaining notes are on the crystal's structure and ground state.", "In our tests on oxides of divalent Mn or Ni, the gap in r²SCAN with a U was mostly too narrow, by up to 1.8 eV.", "r²SCAN+U can choose the wrong magnetic order, or give one to a crystal that really has none."], "values": {"is_altermagnet": true, "largest_spin_moment_within_a_sphere_μB": 1.75, "wave_type": "d", "mean_splitting_in_the_top_1_eV_of_filled_states_eV": 0.022, "mean_splitting_in_the_bottom_1_eV_of_empty_states_eV": 0.004, "largest_splitting_in_those_filled_states_eV": 0.115, "is_clearly_below_other_sorts_of_order": false, "best_other_order_less_best_altermagnet_meV_per_magnetic_atom": 0.0}, "structure": {"cell": {"a": 12.15, "b": 8.711, "c": 9.785, "beta": 118.21}, "sites": [["Ca", "4e", 0, 0.5509, 0.25], ["Ni", "4c", 0.25, 0.25, 0], ["P", "8f", 0.0024, 0.2195, 0.4704], ["P", "8f", 0.1919, 0.0017, 0.6975], ["O", "8f", 0.0393, 0.3609, 0.4209], ["O", "8f", 0.0583, 0.2346, 0.9266], ["O", "8f", 0.0863, 0.1188, 0.1789], ["O", "8f", 0.1227, 0.1121, 0.5512], ["O", "8f", 0.2119, 0.4163, 0.8289], ["O", "8f", 0.2356, 0.0849, 0.845]], "relaxed_in": "r²SCAN+U (U = 2.4 eV on Ni)", "starting_structure": "a calculated one from the Materials Project"}, "ground_state": {"method": "r²SCAN+U", "program": "dft", "energy_above_hull_meV_per_atom": 2, "magnetic_order": "antiferromagnetic"}, "notes_on_the_results": {"notes": ["In the calculated order, spins are opposed in all of the Ni–Ni pairs at 5.72 Å and in all at 6.55 Å. The real crystal's pattern can be another.", "It is an altermagnet, of d-wave type. No translation or inversion takes one spin's atoms to the other's, but a twofold rotation does. So the two spins' bands are split, with a sign that changes across two surfaces through Γ. Of the orders that were searched, the best that isn't an altermagnet lies within 0.5 meV per Ni of it, which is too close to rank. That compares the best order of each sort on the structure and k-points of the search's rougher runs, and so leaves out what each gains by relaxing. An order that alternates from cell to cell is no altermagnet. For each of the 5 distinct ways to double the cell, the one that is most like this order was also run, with no atom moved from this order's own relaxed structure. The lowest of those, which alternates across the (1 1 −1) planes, lies 1.6 meV per Ni higher. The energy that is given for the best other order counts the lowest of the doubled cells too.", "The splittings leave out spin–orbit coupling, and are between each band and the same band of the other spin at its k-point. The largest splitting found in the top 1 eV of the filled states is 0.11 eV, between −0.12 and −0.01 eV from the valence top, at a point near k = (0.49, 0.24, −0.3). Bands are paired in order of energy, which understates a splitting where they cross. Here k is in the reciprocal axes of the conventional cell."]}, "run_times": {"this_property": ["r²SCAN+U single point, 6 runs (spin-polarised): from 50 s (36 atoms, 4×4×4 k-mesh) to 88 s (72 atoms, 32 k-points) on 16 vCPUs (AMD EPYC), summing to 6.8 min."]}}